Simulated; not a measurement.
{"formula": "CrMnIrGe", "space_group": "F-43m", "property": "orbital make-up of the electronic states", "method": {"name": "r²SCAN, with Löwdin's projections of the states", "program": "our DFT code", "known_error": "In our tests on 61 crystals, our DFT code and VASP agreed within 0.05 eV on a centre and 1 point on a share nine times in ten, but another choice of orbitals often changes a share by 10 to 60% of itself, and typically moves a centre by 0.1 eV, or by 0.3 for an early metal's d and 0.7 for a metal's p."}, "notes": ["Our DFT code projects the states on free atoms' orbitals, made orthogonal by Löwdin's method, and our own script averages over energy, so counts and shares are approximate.", "A shell's centre is the mean energy of the middle 80% of its filled states, over all its element's atoms, and its marks are the means around their 10% and 90% points. Its count includes its share of the bonds, so a formally empty shell has one too.", "Energies are from the Fermi level, and states are counted down to −12 eV, or −17 for Cr 3d, Ge 4s and Ge 4p. A shell may have gaps between its marks, so its centre is a mean and needn't be a level. Weight in a distant band can pull a mark far out, and the centre too.", "Densities of states are of both spins, and are converged to about 5%, except beside narrow peaks and in dips. Those at the Fermi level are averaged over about 0.1 eV, so beside a steep edge they take in its tail.", "The rest of the states lies in shells that aren't named, such as most elements' outer s, or in no orbital, as between the atoms. Most metals' empty p shells aren't projected on, so their neighbours' counts and shares take in part of that weight.", "These states are calculated without spin–orbit coupling, which would split Ir 5d.", "The remaining notes are on the crystal's structure and ground state.", "r²SCAN puts the magnetic metals Cr, Fe and Co too low in energy beside many of their compounds, so one that has been made can seem unstable, most of all where that element is among its competing phases.", "r²SCAN can give a metal moments that are too large, or that the real one lacks, and can choose the wrong order."], "values": {"filled_shells": {"Cr 3d": {"electrons_per_atom": 5.2, "centre_eV": -2.92, "lower_mark_eV": -5.7, "upper_mark_eV": -1.2}, "Mn 3d": {"electrons_per_atom": 5.6, "centre_eV": -3.63, "lower_mark_eV": -5.6, "upper_mark_eV": -1.9}, "Ir 5d": {"electrons_per_atom": 8.1, "centre_eV": -4.07, "lower_mark_eV": -6.3, "upper_mark_eV": -1.8}, "Ge 4s": {"electrons_per_atom": 1.4, "centre_eV": -10.68, "lower_mark_eV": -12.0, "upper_mark_eV": -4.5}, "Ge 4p": {"electrons_per_atom": 3.1, "centre_eV": -5.39, "lower_mark_eV": -7.6, "upper_mark_eV": -2.1}}, "states_at_the_fermi_level_per_eV_per_atom": 0.53, "mean_states_per_eV_per_atom_in_ranges_from_the_fermi_level": {"−1.5 to 0 eV": 0.33, "−0.3 to 0 eV": 0.22, "0 to 0.3 eV": 0.91, "0 to 1.5 eV": 1.01}, "shares_at_the_fermi_level_percent": {"Cr 3d": 55, "Ir 5d": 22, "Mn 3d": 7, "Ge 4p": 7, "Ge 4s": 1, "the rest": 7}, "states_at_the_fermi_level_per_eV_per_atom_of_its_element": {"Cr 3d": 1.18, "Mn 3d": 0.15, "Ir 5d": 0.47, "Ge 4s": 0.025, "Ge 4p": 0.14}}, "structure": {"cell": {"a": 6.027}, "sites": [["Cr", "4a", 0, 0, 0], ["Mn", "4c", 0.25, 0.25, 0.25], ["Ir", "4b", 0.5, 0.5, 0.5], ["Ge", "4d", 0.75, 0.75, 0.75]], "relaxed_in": "r²SCAN", "starting_structure": "a calculated one from the Open Quantum Materials Database"}, "ground_state": {"method": "r²SCAN", "program": "our DFT code", "energy_above_hull_meV_per_atom": 40, "magnetic_order": "ferrimagnetic"}, "notes_on_the_results": {"notes": ["Within 1.5 eV of the Fermi level the density of states, per eV and atom and averaged over about 0.1 eV, is highest (1.33) at +0.40 eV. Within 1.5 eV of the Fermi level it is lowest (0.13) at −0.30 eV.", "The remaining notes are on the crystal's structure and ground state.", "Spin–orbit coupling takes the ground state's density of states at the Fermi level from 0.53 to 0.41 per eV per atom."]}, "run_times": {"this_property": ["Our DFT code, r²SCAN single point with density of states (4 atoms, 10×10×10 k-mesh, 19×19×19 k-mesh for the density of states, spin-polarised): 49 s on 4 vCPUs (AMD EPYC)."]}}